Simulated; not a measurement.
{"formula": "GeO", "space_group": "Imm2", "property": "Bader charges", "method": {"name": "r²SCAN+rVV10, with Bader's analysis of the density", "program": "our DFT code", "known_error": "In our tests on over 100 crystals, our DFT code's and VASP's mean charges of an element differed by 0.01 e in the median, and by about 0.3 e at most, in perchlorates, where our DFT code's match a calculation with all the electrons."}, "notes": ["A Bader charge is not an oxidation state: in a salt it's usually smaller, and in an alloy it also counts how the atoms share the space.", "Our own script averages the atoms' charges, and gives any maximum of the density on a bond between two like atoms of a non-metal or metalloid to those atoms.", "The remaining notes are on the crystal's structure and ground state.", "The gap in r²SCAN+rVV10 is typically 20 to 30% too narrow, by our tests."], "caution": "The crystal's structure or ground state is in some doubt; see the notes after the results.", "structure": {"cell": {"a": 2.956, "b": 12.973, "c": 4.137}, "sites": [["Ge", "4d", 0, 0.1606, 0], ["O", "4d", 0, 0.2887, 0.244]], "relaxed_in": "r²SCAN+rVV10", "starting_structure": "a calculated one from the Alexandria database"}, "values": {"mean_charges_e": {"Ge": 1.3, "O": -1.3}, "mean_basin_volumes_Å3": {"Ge": 22.8, "O": 14.0}}, "ground_state": {"method": "r²SCAN+rVV10", "program": "our DFT code", "energy_above_hull_meV_per_atom": 265, "magnetic_order": "none"}, "notes_on_the_results": {"notes": ["The basins leave out 7% of the cell, where the density is under 0.001 electrons per bohr³.", "The remaining notes are on the crystal's structure and ground state.", "Another structure of this formula, one built by analogy with a form of PbO, in space group Pca2_1, lies 95 meV per atom below the crystal."]}, "run_times": {"this_property": ["Our DFT code, r²SCAN+rVV10 single point with Bader charges (4 atoms, 560 k-points): 12 s on 4 vCPUs (AMD EPYC)."]}}